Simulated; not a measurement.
{"formula": "Ta4SiC2", "space_group": "Cmcm", "property": "surface energy and work function", "of": {"face": "(1 3 0)", "termination": "Si, with Ta at 0.11 Å beneath it as cut"}, "method": {"name": "r²SCAN on a slab", "program": "dft", "known_error": "In our r²SCAN tests, work functions were 0.2 eV too low on average and up to 0.7 (37 faces of 16 crystals), and five elements' mean surface energies within 21% of measurement; compounds' are untested."}, "notes": ["The surface stress is rough: in our test on one face of a metal, it went from 0.8 to 1.9 N/m with the mesh and the thickness.", "The slab is bare and stoichiometric. A learned potential (PET-OMat) chose its cut and starting positions, from which r²SCAN relaxed it. A reconstruction may have been missed, and no other thickness was tried.", "The values leave out spin–orbit coupling."], "structure": {"cell": {"a": 3.283, "b": 10.399, "c": 11.01}, "sites": [["Ta", "4a", 0, 0, 0], ["Ta", "4c", 0, 0.4236, 0.25], ["Ta", "8f", 0, 0.2681, 0.6107], ["Si", "4c", 0, 0.1063, 0.25], ["C", "8f", 0, 0.363, 0.0622]], "relaxed_in": "r²SCAN", "starting_structure": "a calculated one from the Alexandria database", "slab": {"atoms": 70, "thickness_A": 11.9, "surface_cell": {"a": 7.16, "b": 11.01, "gamma": 90.0}}}, "values": {"surface_energy_J_per_m2": 1.91, "work_function_eV": 4.11, "tensile_surface_stress_averaged_over_directions_N_per_m": 3.8, "outer_atoms_move_out_from_slab_middle_A": {"Si": 0.18}}, "ground_state": {"method": "r²SCAN", "program": "dft", "energy_above_hull_meV_per_atom": 65, "magnetic_order": "none"}, "notes_on_the_results": {"notes": ["The cut breaks 33.0 Ta–Ta (2.96 to 3.30 Å), 10.1 Ta–C (2.20 to 2.28 Å) and 7.6 Ta–Si (2.51 to 2.60 Å) bonds per nm², for the two new faces together."]}, "run_times": {"this_property": ["The learned potential PET-OMat, first guess at the structure, which DFT may not use (14 atoms): 7 s on 4 vCPUs (Intel Xeon).", "The learned potential PET-OMat, screening and relaxations of candidate slabs, 3 runs (at most 112 atoms): from 36 s (1 face) to 2.9 min (13 faces) on 16 vCPUs, summing to 4.0 min.", "r²SCAN relaxation in a fixed cell (70 atoms, 24 k-points, cell with vacuum, 6 steps): 79 s on 16 vCPUs (AMD EPYC).", "r²SCAN single point (70 atoms, 40 k-points, cell with vacuum): 45 s on 16 vCPUs (AMD EPYC).", "r²SCAN single point (14 atoms, 1,120 k-points): 80 s on 4 vCPUs (Intel Xeon 6975P-C).", "r²SCAN relaxation in a fixed cell, 3 runs (cell with vacuum): from 21 s (14 atoms, 121 k-points, 6 steps) to 1.8 min (98 atoms, 16 k-points, 8 steps) on 16 vCPUs (AMD EPYC), summing to 2.7 min.", "r²SCAN single point, 6 runs: from 23 s (14 atoms, 170 k-points, cell with vacuum) to 77 s (98 atoms, 30 k-points, cell with vacuum) on 16 vCPUs (AMD EPYC), summing to 3.9 min.", "Together these used 3.5 vCPU-hours.", "These runs were for 4 cuts of its faces together."]}}